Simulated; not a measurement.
{"formula": "C10H8N6Se2Zn", "space_group": "Cmce", "property": "point defect", "of": {"defect": "N vacancy", "site": ["N", "16g", 0.1672, 0.0645, 0.1482]}, "method": {"name": "r²SCAN+rVV10 supercell at one k-point, searched from several starting structures in PBEsol, corrected for its size, and set against HSE06's band edges", "program": "VASP 6.6.1, with our DFT code for the band edges and the permittivity, and pydefect 0.10.1 for the correction", "known_error": "Seven anion vacancies' levels were 0.6 eV from measured ones on average; formation energies were 0.5 eV off for Schottky and Frenkel pairs, nearly all in halides, and a like calculation of neutral oxygen vacancies was 0.8 eV off."}, "notes": ["Charges from +3 to −1 were calculated, in a supercell of 108 atoms whose images lie 9.4 Å apart. There, at one mean-value k-point, away from Γ, VASP relaxed 17 defect structures with PBEsol, and then, with r²SCAN+rVV10, the best at each charge that the defect held. A relaxation stops, often at its first step in the second functional, once it is predicted to gain under 4 meV more in the first or 8 meV in the second, and that gain is counted. One that runs out of steps may have up to 50 meV left. The size correction (after Kumagai and Oba) uses a static permittivity of 3.9 to 5.6 by axis. Of two sites it is on the one that is lowest at a charge of +1, by 1.20 eV in PBEsol. Its other charges were started only there, and on another site its levels may differ.", "Only the nearest neighbours are listed, so longer bonds may be left out.", "The remaining notes are on the crystal's structure and ground state.", "The gap in r²SCAN+rVV10 is typically 20 to 30% too narrow, by our tests."], "caution": "Some of these results are doubtful; see the notes after them.", "values": {"stable_charges": null, "transition_levels": null, "formation_energy_with_fermi_level_at_valence_band_top_eV": null, "formation_energy_with_fermi_level_in_mid_gap_eV": null}, "structure": {"cell": {"a": 9.405, "b": 15.651, "c": 8.78}, "sites": [["Zn", "4a", 0, 0, 0], ["C", "8e", 0.25, 0.0254, 0.25], ["C", "8e", 0.25, 0.1962, 0.25], ["C", "8f", 0, 0.1194, 0.7293], ["C", "16g", 0.1728, 0.15, 0.1445], ["N", "8f", 0, 0.1021, 0.86], ["N", "16g", 0.1672, 0.0645, 0.1482], ["H", "8e", 0.25, 0.2654, 0.25], ["H", "8e", 0.25, 0.4563, 0.25], ["H", "16g", 0.1129, 0.1814, 0.0553], ["Se", "8f", 0, 0.1435, 0.5339]], "relaxed_in": "r²SCAN+rVV10", "starting_structure": "a measured one from the Crystallography Open Database"}, "ground_state": {"method": "r²SCAN+rVV10", "program": "our DFT code", "energy_above_hull_meV_per_atom": 270, "magnetic_order": "none"}, "notes_on_the_results": {"notes": ["The band edges are HSE06's, by our DFT code, 3.0 eV apart. Aligned by the mean electrostatic potential, HSE06's valence-band top lies 0.35 eV below r²SCAN+rVV10's, and its conduction-band bottom 0.45 eV above r²SCAN+rVV10's, whose gap is 2.23 eV with the supercell's settings. Unless it is said below, a deep level stays put while those edges move, so its depth changes by that edge's shift.", "The defect's levels aren't settled, since at a charge of +3 a run didn't finish or didn't settle.", "The study goes on without counting those runs of the defect, so none of the numbers below is settled. That leaves no calculated state at a charge of +3, though one there may be stable. It may lie far lower, so any formation energy below may be far too high, and any charge beyond those that were calculated is a guess. As the Fermi level rises through the gap, the defect's charge goes from +1 to 0, then −1. (+1/0) lies 0.65 eV above the valence-band top and 2.39 eV below the conduction-band bottom. (0/−1) lies 1.83 eV above the valence-band top and 1.20 eV below the conduction-band bottom.", "At a charge of +1, one H atom nearby moves 1.3 Å, and then has 1 C at 1.09 Å, while 3 other H atoms move 1.0 to 1.1 Å, and 4 atoms have between them formed 1 C–C bond of 1.46 Å and 1 C–Se bond of 2.07 Å. At a charge of 0, with one unpaired electron and 59% of the atoms' spin on two C, one H atom nearby moves 1.1 Å, and then has 1 C at 1.08 Å, while 3 other H atoms move 0.7 to 0.9 Å, and two C have formed a bond of 1.44 Å. At a charge of −1, its 2 nearest C (at first 1.34 Å away) move about 0.1 Å inwards, and two C have formed a bond of 1.39 Å.", "Formation energy, not settled: 1.33 eV with the Fermi level in mid-gap (0.69 eV at the valence-band top and 0.13 eV at the conduction-band bottom), with a chemical potential, counted from the element at 0 K, of −0.13 eV for N, in equilibrium with elemental C, solid NH₃ from the Materials Project and solid C₃H₆N₆. By these energies the crystal can't form from H₂ and N₂ at 1000 K and 1 bar (−0.71 eV for H and −1.03 eV for N), so, of the growths that its competing phases allow, the one that needs the least of those gases is taken, whether or not it is the best. These energies put the crystal 270 meV per atom above its competing phases of other formulas, so it is taken as level with them, which narrows the chemical potentials' range or fixes them.", "At a charge of −1 the defect can capture a hole from the valence-band top, which frees 1.83 eV. Its luminescence isn't settled, since its levels aren't, so these numbers are only for information. The atoms then move, by 5.8 amu^½ Å in mass-weighted distance, and give 0.55 eV to phonons, so the emission peaks at 1.28 eV. Of that relaxation, 0.19 eV is the correction for the cell's size, mostly for the ions' polarisation beyond it. The motion and its forces are only those within the cell. By the forces that set off that motion, the phonons' mean energy is 91 meV, and so the Huang–Rhys factor is 6.1. That makes the band 0.53 eV wide at half its height in the cold, and 0.54 eV at 300 K. The two states' parabolas cross 0.75 eV up, which is the classical barrier to capture without light. Any error in HSE06's gap passes into these energies.", "At a charge of +3 at least one starting structure didn't settle, or rearranged the whole cell, and is left out.", "The remaining notes are on the crystal's structure and ground state.", "Its volume ends 6% smaller and its cell's b ends 6% shorter than in the measured structure from which it began. The calculation leaves out thermal and zero-point expansion."]}, "run_times": {"this_property": ["Our DFT code, r²SCAN single point (54 atoms, 16 k-points): 18 s on 4 vCPUs (AMD EPYC).", "Our DFT code, r²SCAN single point (54 atoms, 72 k-points): 13 s on 16 vCPUs (AMD EPYC).", "Our DFT code, r²SCAN single point with band energies, 3 runs (54 atoms): from 12 s (36 k-points, bands at 4 k-points) to 19 s (16 k-points, bands at 59 k-points) on 16 vCPUs (AMD EPYC), summing to 48 s.", "Our DFT code, HSE06 single point with band energies (54 atoms, 3×3×3 k-mesh, bands at 4 k-points): 4.2 min on 32 vCPUs (AMD EPYC).", "Our DFT code, r²SCAN DFPT Γ-point phonons, permittivity and Born charges with their ground state (54 atoms, 3×3×3 k-mesh, further k-points of its own for the field's response): 2.5 min on 16 vCPUs (AMD EPYC).", "pydefect, finite-size charge corrections, 14 runs: 2 to 4 s each on 4 vCPUs (AMD EPYC), summing to 41 s.", "Its runs, timed or not, include those on the perfect crystal, and any on an element, but not those behind its hull of competing phases."]}}